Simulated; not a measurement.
{"formula": "SrCoO3", "space_group": "Pm-3m", "property": "phonon-limited electrical resistivity", "method": {"name": "Harmonic phonons and their coupling to each spin's electrons by linear response in PBEsol, without spin–orbit coupling, and then the Boltzmann equation with the spins held in the ground state's order, whose result our own script scales to the converged plasma energies", "program": "dft", "known_error": "It leaves out magnons and disorder of the spins, and in our tests it gave 0.24 to 0.79 times the measured resistivities of seven magnets that are ordered at 300 K, and Fe's current a polarisation of 21%, against 77% measured in a film (arXiv:2412.20531)."}, "notes": ["The mesh of phonons stands for a supercell 13 Å wide.", "The current is shared between the spins by Ziman's formula, as if only phonons scattered, and no collision flipped a spin.", "Magnons and disorder of the spins are left out. They add to the resistivity and mix the two spins' currents, the more so the nearer the ordering temperature is, which isn't calculated here.", "A magnet's phonons are interpolated plainly, with no correction from the mesh for the Fermi surface, which can put λ a fifth or more off.", "These numbers are for spins that are held in order, which can itself make directions differ. If the real crystal orders only below 300 K, or not at all, then at 300 K its current isn't polarised, and any disordered moments may scatter more than the phonons do.", "It's in PBEsol since we don't run r²SCAN's linear response on magnets.", "The remaining notes are on the crystal's structure and ground state.", "A real form can lie above another if it is made at high pressure or temperature. DFT can also misrank two forms, as r²SCAN puts rutile above anatase, and hcp Co above bcc.", "Without a U, r²SCAN can turn an insulating oxide or halide with moments into a metal.", "r²SCAN can give a metal moments that are too large, or that the real one lacks, and can choose the wrong order."], "caution": "Some of these results are doubtful; see the notes after them.", "values": {"resistivity_300K_microohm_cm": 24, "current_weighted_mean_free_path_300K_nm": 8.3, "currents_spin_polarisation_towards_the_majority_percent": 47, "carriers_by_spin": {"majority": {"plasma_energy_eV": 3.5, "states_at_fermi_level_per_eV_per_atom": 0.082, "electron_phonon_coupling_lambda": 0.37, "transport_electron_phonon_coupling": 0.52}, "minority": {"plasma_energy_eV": 3.3, "states_at_fermi_level_per_eV_per_atom": 0.53, "electron_phonon_coupling_lambda": 0.88, "transport_electron_phonon_coupling": 0.99}}}, "structure": {"cell": {"a": 3.803}, "sites": [["Sr", "1a", 0, 0, 0], ["Co", "1b", 0.5, 0.5, 0.5], ["O", "3c", 0, 0.5, 0.5]], "relaxed_in": "r²SCAN", "starting_structure": "a measured one from the Crystallography Open Database"}, "measured": ["The measured Curie temperature is about 305 K, on a single crystal (quoted by Jeen et al., arXiv:1308.5602, 2013)."], "ground_state": {"method": "r²SCAN", "program": "dft", "energy_above_hull_meV_per_atom": 95, "magnetic_order": "ferromagnetic"}, "notes_on_the_results": {"notes": ["The values aren't for the structure given, but for the one to which it relaxes again in PBEsol, where its volume is 2.2% smaller. The moments within its atoms' spheres are 20% below the ground state's, and its net moment is 2.46 μB per formula unit, against the ground state's 3.02.", "Any mean free path isn't scaled to the converged plasma energies, and its convergence wasn't checked. With an eighth of the points on the mesh for the Fermi surface, the resistivity differs by under 1%. For any spin that carries much of the current, the full mesh's density of states is within 3% of the converged one. The phonons' own mesh wasn't refined.", "The remaining notes are on the crystal's structure and ground state.", "The crystal lies 95 meV per atom above another structure of this formula, one built by analogy with a form of BaSr₃Co₄O₁₂, in space group Pnma.", "The Co ions lie on a symmetry axis and, by a rough count from the net moment, may have their d level partly filled. Uniform strains that split it led to no clearly lower state, but no run started from a Jahn–Teller distortion that alternates from ion to ion. So r²SCAN could have missed a gap that needs such a distortion, or an order of the orbitals or charges."]}, "run_times": {"this_property": ["PBEsol single point, 2 runs (5 atoms, spin-polarised): 7 s (256 k-points) and 7 s (1,458 k-points) on 4 vCPUs.", "PBEsol relaxation (5 atoms, 686 k-points, spin-polarised, 6 steps): 8 s on 4 vCPUs (AMD EPYC).", "PBEsol DFPT electron–phonon coupling with its ground state and Boltzmann resistivity (5 atoms, 864 k-points, 32-point q-mesh, 16,384-point fine k- and q-mesh, spin-polarised): 6.2 min on 16 vCPUs (AMD EPYC).", "Together these used 1.7 vCPU-hours."]}}